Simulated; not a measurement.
{"title": "The residual resistivity of amorphous Ti36Al54C10", "composition, at.%": {"Ti": 35.7, "Al": 54.3, "C": 10.0}, "series": ["The residual resistivity of amorphous Ti–Al–C with Ti:Al about 2:3", "The residual resistivity of amorphous Ti–Al–C with about 10 at.% C"], "method": "The Kubo–Greenwood formula, summed by our own script on the levels and velocities of plane-wave PAW DFT in VASP 6.6.1, in r²SCAN, PBEsol and LDA, all on structures that PBEsol relaxed at 520 eV on 2×2×2 k-points. Each method has one self-consistent run on each cell, on 8 other inequivalent k-points, at 400 eV, with a Gaussian smearing of 0.1 eV and the PBE PAW datasets C, Al and Ti_pv. The runs have no spin, and no moments were tried. A periodic cell conducts perfectly by itself, so each one's conductivity, as a mean over directions, was summed with an added scattering rate η of 0.1 to 0.5 eV (a Lorentzian's half width), and fitted to 1/(ρ + aη) + cη. The result is the cells' mean ρ, and the extrapolation is our own. The atoms are at rest, so it leaves out phonons, as well as grain boundaries, surfaces, spin–orbit coupling and localisation beyond the cell.", "structures found by": "Three glasses of 140 atoms in a cube were quenched on the learned potential PET-MAD-XS, which has no spin, with every mass set to 40 u. Each random packing was held at 4200 K for 4 ps, cooled to 1260 K at a fixed volume, in 20 ps, and then further at zero pressure. The learned potential PET-MAD relaxed its atoms, and PBEsol then relaxed those and its volume. That is a far faster quench than any real one, and a deposited film may be less dense, differently ordered, partly crystalline or of several phases.", "our tests": "We haven't tested the size of the glass's cell, or the speed of its quench.", "lab check": "This method missed its lab check on glasses. r²SCAN (or PBEsol, for one with moments) was off by a factor of 1.5 on average, where our limit for passing is 1.35, against the measured resistivities of 14 amorphous alloys of transition metals with Si, Al or N. It was too low for 12 of them, and sevenfold too low for the richest in Si. It also put two of Ti with Si in the wrong order, among three pairs that differ only in composition. All were of two elements, only one had N, and none had Cu, Ru, Rh, Ir, B, C, O or two transition metals.", "results": {"r²SCAN": {"the residual resistivity, in µΩ·cm": 193, "the same from each cell alone, µΩ·cm": [191, 186, 200], "the same from η of 0.2 to 0.6 eV, µΩ·cm": 190, "states at the Fermi level, per eV and atom": 0.56}, "PBEsol": {"the residual resistivity, in µΩ·cm": 186, "the same from each cell alone, µΩ·cm": [184, 181, 194], "the same from η of 0.2 to 0.6 eV, µΩ·cm": 184, "states at the Fermi level, per eV and atom": 0.62}, "LDA": {"the residual resistivity, in µΩ·cm": 186, "the same from each cell alone, µΩ·cm": [184, 181, 194], "the same from η of 0.2 to 0.6 eV, µΩ·cm": 184, "states at the Fermi level, per eV and atom": 0.63}}, "the methods' range, as % of their mean": 4, "each element's rough share of the states at the Fermi level within the atoms' spheres, in r²SCAN, %": {"Ti": 89, "Al": 9, "C": 2}, "the relaxed cells, in PBEsol": {"density, g/cm³": 3.57, "shortest and typical distance from an atom of the first element to the nearest of the second, Å": {"C–C": [1.42, 2.99], "C–Ti": [1.99, 2.05], "C–Al": [1.95, 2.05], "Ti–Ti": [2.54, 2.82], "Ti–Al": [2.5, 2.67], "Al–Al": [2.45, 2.62]}}, "the first cell": {"vectors, Å": [[12.922, 0.0, 0.0], [0.0, 12.922, 0.0], [0.0, 0.0, 12.922]], "atoms, Å": [["C", 8.24, 6.22, 3.37], ["C", 8.6, 4.15, 9.73], ["C", 5.25, 8.53, 3.95], ["C", 4.28, 9.43, 6.18], ["C", 1.89, 3.99, 8.21], ["C", 9.66, 9.64, 7.09], ["C", 5.25, 11.94, 6.2], ["C", 8.1, 2.48, 7.31], ["C", 4.99, 5.72, 5.0], ["C", 3.93, 7.72, 9.09], ["C", 11.95, 9.06, 10.0], ["C", 6.21, 10.39, 0.94], ["C", 1.25, 4.6, 12.17], ["C", 2.81, 7.18, 12.09], ["Al", 0.6, 10.25, 7.06], ["Al", 10.07, 2.0, 11.94], ["Al", 5.95, 7.62, 8.56], ["Al", 5.04, 1.87, 9.98], ["Al", 9.44, 9.34, 3.94], ["Al", 6.31, 2.6, 6.09], ["Al", 5.16, 4.69, 10.02], ["Al", 11.85, 3.2, 10.12], ["Al", 9.27, 10.71, 10.57], ["Al", 10.02, 5.17, 8.68], ["Al", 11.76, 10.29, 3.93], ["Al", 9.99, 2.02, 1.71], ["Al", 5.27, 5.14, 6.89], ["Al", 1.74, 6.38, 3.44], ["Al", 0.31, 5.14, 8.64], ["Al", 7.94, 0.41, 1.32], ["Al", 10.81, 9.93, 1.56], ["Al", 2.75, 11.39, 8.48], ["Al", 4.07, 4.62, 1.67], ["Al", 4.21, 7.25, 0.65], ["Al", 11.01, 12.79, 10.47], ["Al", 11.92, 12.71, 4.75], ["Al", 3.13, 6.26, 5.69], ["Al", 11.78, 7.47, 3.42], ["Al", 8.77, 1.04, 6.09], ["Al", 7.25, 8.74, 10.82], ["Al", 9.25, 9.21, 12.66], ["Al", 1.45, 0.27, 3.83], ["Al", 12.03, 0.44, 0.21], ["Al", 10.19, 12.28, 2.74], ["Al", 2.9, 1.93, 5.6], ["Al", 9.26, 7.47, 2.04], ["Al", 3.49, 11.44, 3.32], ["Al", 1.13, 11.74, 12.0], ["Al", 2.65, 1.02, 9.38], ["Al", 3.15, 11.37, 0.76], ["Al", 2.14, 3.28, 0.55], ["Al", 0.84, 7.82, 5.61], ["Al", 7.08, 1.21, 8.53], ["Al", 3.73, 9.54, 9.95], ["Al", 12.55, 5.07, 2.21], ["Al", 11.73, 6.15, 6.57], ["Al", 1.24, 10.46, 4.33], ["Al", 4.99, 9.91, 12.26], ["Al", 5.82, 2.25, 1.78], ["Al", 12.9, 8.01, 11.43], ["Al", 8.71, 6.61, 12.51], ["Al", 1.38, 0.07, 6.73], ["Al", 0.31, 12.38, 9.16], ["Al", 11.71, 4.51, 4.59], ["Al", 7.7, 12.34, 3.96], ["Al", 6.27, 11.65, 9.76], ["Al", 11.46, 3.34, 7.12], ["Al", 2.11, 7.39, 10.12], ["Al", 5.33, 0.42, 4.68], ["Al", 10.42, 2.06, 4.34], ["Al", 9.18, 12.39, 8.47], ["Al", 0.11, 8.89, 0.99], ["Al", 7.13, 11.92, 6.84], ["Al", 8.08, 8.77, 6.03], ["Al", 7.87, 3.58, 0.72], ["Al", 3.16, 1.37, 11.97], ["Al", 5.84, 0.68, 12.27], ["Al", 3.59, 1.53, 2.82], ["Al", 8.24, 0.46, 10.9], ["Al", 6.85, 5.75, 1.99], ["Al", 9.17, 4.41, 3.31], ["Al", 2.34, 8.87, 2.12], ["Al", 10.25, 4.72, 1.01], ["Al", 12.53, 1.87, 2.52], ["Al", 7.8, 6.18, 7.08], ["Al", 11.4, 0.37, 7.36], ["Al", 5.0, 3.23, 12.42], ["Al", 12.49, 5.49, 11.21], ["Al", 0.56, 1.38, 11.14], ["Al", 0.16, 2.13, 5.32], ["Ti", 9.83, 12.02, 12.91], ["Ti", 9.82, 4.55, 11.34], ["Ti", 6.74, 8.29, 0.54], ["Ti", 5.61, 12.26, 1.9], ["Ti", 3.81, 11.97, 10.96], ["Ti", 8.04, 9.81, 8.42], ["Ti", 4.41, 3.86, 4.35], ["Ti", 7.25, 11.28, 12.34], ["Ti", 11.73, 10.29, 11.77], ["Ti", 4.76, 7.31, 10.97], ["Ti", 7.65, 2.21, 3.64], ["Ti", 1.34, 6.3, 0.51], ["Ti", 4.58, 6.72, 3.29], ["Ti", 9.84, 7.72, 7.86], ["Ti", 9.48, 6.62, 4.96], ["Ti", 6.25, 5.53, 12.37], ["Ti", 12.75, 7.88, 8.4], ["Ti", 11.19, 8.79, 5.97], ["Ti", 12.46, 3.41, 0.01], ["Ti", 11.32, 7.0, 0.33], ["Ti", 1.68, 3.44, 3.33], ["Ti", 5.22, 10.3, 7.7], ["Ti", 7.17, 8.01, 3.56], ["Ti", 7.98, 10.4, 2.01], ["Ti", 2.89, 8.53, 7.47], ["Ti", 7.14, 3.9, 8.35], ["Ti", 4.62, 0.32, 7.64], ["Ti", 1.6, 0.71, 1.08], ["Ti", 7.35, 3.11, 11.0], ["Ti", 1.31, 4.35, 6.23], ["Ti", 0.13, 11.57, 1.89], ["Ti", 5.47, 7.68, 5.84], ["Ti", 9.51, 2.4, 8.93], ["Ti", 9.7, 11.4, 5.91], ["Ti", 3.12, 5.71, 8.44], ["Ti", 10.33, 7.78, 10.45], ["Ti", 2.34, 9.15, 12.31], ["Ti", 6.98, 5.1, 4.69], ["Ti", 3.79, 3.14, 7.87], ["Ti", 3.26, 11.3, 5.93], ["Ti", 3.26, 8.81, 4.56], ["Ti", 4.91, 9.48, 2.2], ["Ti", 5.79, 10.38, 4.85], ["Ti", 0.96, 9.91, 9.89], ["Ti", 3.25, 5.23, 11.86], ["Ti", 0.63, 2.22, 8.2], ["Ti", 9.06, 3.81, 6.02], ["Ti", 7.79, 6.1, 10.01], ["Ti", 1.82, 3.6, 10.34], ["Ti", 11.1, 10.36, 8.57]]}, "notes_on_the_results": {"doubts": ["Up to 2 of a cell's light atoms ended within 1.6 Å of another, and so are bonded to each other."]}, "run_times": ["melting and quenching, on the learned potential PET-MAD-XS, 3 runs (140 atoms): 1,039 to 1,051 s each on 4 vCPUs (AMD EPYC).", "relaxations with the learned potential PET-MAD, and not DFT, 3 runs (140 atoms): 24 to 42 s each on 4 vCPUs (AMD EPYC, Intel Xeon).", "PBEsol relaxation, in VASP, 4 runs (140 atoms): 486 to 1,821 s each on 32 vCPUs (AMD EPYC).", "r²SCAN single point with optical matrix elements, in VASP, 3 runs (140 atoms): 920 to 1,090 s each on 32 vCPUs (AMD EPYC, Intel Xeon).", "PBEsol single point with optical matrix elements, in VASP, 3 runs (140 atoms): 502 to 2,232 s each on 32 vCPUs (AMD EPYC).", "LDA single point with optical matrix elements, in VASP, 3 runs (140 atoms): 601 to 782 s each on 32 vCPUs (AMD EPYC, Intel Xeon)."]}